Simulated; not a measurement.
{"formula": "Sr2PdPt4As3", "space_group": "P-4m2", "property": "electric field gradients and quadrupole couplings", "method": {"name": "r²SCAN", "program": "dft", "known_error": "In our tests on 74 crystals, 83 quadrupole couplings of various elements lay typically 10% from the measured ones, and within 25% four times in five, though small ones can be far off."}, "notes": ["The gradients are for atoms at rest. Vzz is the tensor's principal value of largest size. A coupling is the size of eQVzz/h, for the isotope's tabulated quadrupole moment Q (Stone, IAEA, INDC(NDS)-0833, 2021). A site's number counts its element's sites in the structure's order.", "Spin–orbit coupling is left out, which can move the gradients at and beside Pt. In our tests it moved some heavy elements' by next to nothing, and Bi's in Bi₂Se₃ by over half."], "caution": "Some of these results are doubtful; see the notes after them.", "structure": {"cell": {"a": 4.45, "c": 10.038}, "sites": [["Sr", "2g", 0, 0.5, 0.2428], ["Pd", "1a", 0, 0, 0], ["Pt", "1c", 0.5, 0.5, 0.5], ["Pt", "1d", 0, 0, 0.5], ["Pt", "2g", 0, 0.5, 0.8651], ["As", "1b", 0.5, 0.5, 0], ["As", "2g", 0, 0.5, 0.6257]], "relaxed_in": "r²SCAN", "starting_structure": "a calculated one from the Alexandria database"}, "values": {"sites": {"Sr": {"Vzz_1e21_V_per_m2": 0.65, "asymmetry": 0.93, "isotope": "87Sr", "quadrupole_coupling_size_MHz": 4.8, "highest_NQR_line_MHz": 0.741}, "Pd": {"Vzz_1e21_V_per_m2": null}, "Pt1": {"Vzz_1e21_V_per_m2": null}, "Pt2": {"Vzz_1e21_V_per_m2": null}, "Pt3": {"Vzz_1e21_V_per_m2": null}, "As1": {"Vzz_1e21_V_per_m2": -2.55, "asymmetry": 0.0, "Vzz_axis": "along c", "isotope": "75As", "quadrupole_coupling_size_MHz": 19.1, "highest_NQR_line_MHz": 9.57}, "As2": {"Vzz_1e21_V_per_m2": -2.91, "asymmetry": 0.36, "Vzz_axis": "along c (towards a neighbouring Pt)", "isotope": "75As", "quadrupole_coupling_size_MHz": 21.9, "highest_NQR_line_MHz": 11.2}}}, "ground_state": {"method": "r²SCAN", "program": "dft", "energy_above_hull_meV_per_atom": 103, "magnetic_order": "none"}, "notes_on_the_results": {"notes": ["In 10²¹ V/m², Vzz comes out as +0.83 (asymmetry 0.00) at Pd, +6.94 (asymmetry 0.00) at Pt1, +9.71 (asymmetry 0.00) at Pt2 and +9.04 (asymmetry 0.10) at Pt3. That isn't given as a value, since it's what is left of large parts that cancel, on which our codes have disagreed.", "By Löwdin's projections, As1's p orbital along the axis of Vzz holds 1.21 electrons, and the two across it 1.20 each on average; As2's p orbital along the axis of Vzz holds 1.18 electrons, and the two across it 1.19 each on average. These counts move charge from anions to cations, so they compare only between sites with like neighbours, and to about 0.03 electron. In our tests an imbalance of under 0.2 electron followed the gradient poorly.", "At Sr, a coarser mesh of k-points may change the gradient by up to a quarter, or by 0.04 × 10²¹ V/m² where it is small.", "Where the asymmetry is near 1, Vzz's sign and axis say little."]}, "run_times": {"this_property": ["r²SCAN single point with electric field gradients, 2 runs (10 atoms): 29 s (968 k-points) and 51 s (1,960 k-points) on 16 vCPUs (Intel Xeon).", "r²SCAN single point (10 atoms, 432 k-points): 86 s on 4 vCPUs (Intel Xeon).", "Together these used 27 vCPU-minutes."]}}